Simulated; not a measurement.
{"formula": "La2TiO5", "space_group": "Pnma", "property": "point defect", "of": {"defect": "Nb on Ti's site"}, "method": {"name": "HSE06 supercell at one k-point, with the atoms held where r²SCAN left them after a search in PBEsol, and corrected for its size, with a higher spin's energy counted from its closed shell's by a second code", "program": "VASP 6.6.1, with our DFT code for the band gap and the permittivities, our DFT code for the energy of a higher spin against its closed shell, and pydefect 0.10.1 for the correction", "known_error": "Twenty donors' levels were 0.13 eV from measured ones on average, but the eight deeper than 0.1 eV were 0.3 off and the worst 1.2. None of those checks against measurement had a state whose energy was counted from its closed shell's by a second code, as one is here."}, "notes": ["Charges from +1 to −1 were calculated, in a supercell of 96 atoms whose images lie 11.0 Å apart. There, at one mean-value k-point, away from Γ, VASP relaxed eleven defect structures with PBEsol, and then, with r²SCAN, the best at each charge that the defect held. A relaxation stops, often at its first step in the second functional, once it is predicted to gain under 4 meV more in the first or 8 meV in the second, and that gain is counted. One that runs out of steps may have up to 50 meV left. The size correction (after Kumagai and Oba) uses a static permittivity of 15 to 72 by axis.", "Where Nb has a partly filled d or f shell, its levels are less sure, since its structures and spins come from semilocal functionals, and a hybrid too can misplace such a shell.", "The remaining notes are on the crystal's structure and ground state.", "In a wide-gap oxide of Ti, V, Nb, Ta, Mo or W, the gap in r²SCAN is typically 0 to 15% below the measured edge of absorption, by our tests."], "caution": "Some of these results are doubtful; see the notes after them.", "structure": {"cell": {"a": 11.038, "b": 3.929, "c": 11.431}, "sites": [["La", "4c", 0.096, 0.25, 0.2157], ["La", "4c", 0.1364, 0.25, 0.5608], ["Ti", "4c", 0.1935, 0.25, 0.8722], ["O", "4c", 0.0385, 0.25, 0.8299], ["O", "4c", 0.2264, 0.25, 0.0337], ["O", "4c", 0.2618, 0.25, 0.3758], ["O", "4c", 0.2811, 0.25, 0.7298], ["O", "4c", 0.4915, 0.25, 0.102]], "relaxed_in": "r²SCAN", "starting_structure": "a measured one from the Crystallography Open Database"}, "values": {"host_band_gap_eV": 5.12, "stable_charges": [1, 0, -1], "transition_levels": [{"charges": "+1/0", "above_valence_band_eV": 4.22, "below_conduction_band_eV": 0.91}, {"charges": "0/-1", "above_valence_band_eV": 4.54, "below_conduction_band_eV": 0.58}]}, "ground_state": {"method": "r²SCAN", "program": "our DFT code", "energy_above_hull_meV_per_atom": 0, "magnetic_order": "none"}, "notes_on_the_results": {"notes": ["VASP then ran HSE06 on three of the defect's structures and on the perfect cell, with the atoms held. Those are the states that were stable in r²SCAN or might become so, with any other spin that lay lowest in PBEsol but that neither of the two could hold, and the hybrid hasn't tested any other charge. The valence-band top is the perfect cell's highest level, moved by r²SCAN's step from its k-point to the true top, and the gap of 5.1 eV is HSE06's by our DFT code.", "As the Fermi level rises through the gap, the defect's charge goes from +1 to 0, then −1. (+1/0) lies 4.22 eV above the valence-band top and 0.91 eV below the conduction-band bottom. (0/−1) lies 4.54 eV above the valence-band top and 0.58 eV below the conduction-band bottom.", "At a charge of +1, it has 5 O at 1.85 to 2.01 Å, where Ti had 5 O at 1.78 to 2.03 Å. At a charge of 0, with one unpaired electron and 84% of the atoms' spin on one Nb, it has 5 O at 1.86 to 2.09 Å, where Ti had 5 O at 1.78 to 2.03 Å. At a charge of −1, with two unpaired electrons and 65% of the atoms' spin on one Nb, it has 5 O at 1.96 to 2.12 Å, where Ti had 5 O at 1.78 to 2.03 Å, and one O atom has moved 0.7 Å off its site.", "Where a closed shell's last filled and first empty orbitals lay close in energy and were at least partly localised, our DFT code relaxed it in r²SCAN both without spin and as a triplet. For the charge of −1, where they lay 0.63 eV apart, the triplet was then relaxed in VASP too, and there it lies 0.16 eV lower than the closed shell, and so takes its place. Our DFT code then ran HSE06 on both spins, each held at its own structure in r²SCAN. The higher spin's energy is VASP's for the closed shell plus our DFT code's difference, and its atoms' spins are our DFT code's, by Hirshfeld's partition. In HSE06 the triplet at −1 is 0.18 eV lower than the closed shell, and takes its place. No state with opposed spins and no net moment was sought.", "Each charge's spin was chosen at a k-point that splits degenerate levels, and in PBEsol unless another came close there or a triplet was run as above, so a higher one may be the true one. Only the nearest neighbours are listed, so longer bonds may be left out.", "In the study in r²SCAN, the last electron at a charge of −1 is bound hardly more deeply, if at all, than one that traps itself in the perfect crystal, which gains 0.76 eV with its self-interaction avoided. So it may belong or pass to the host, and that charge may not be stable. In such a compound of Ti, HSE06's gap may be too wide as well as too narrow, and the levels' depths err with it."]}, "run_times": {"this_property": ["Our DFT code, r²SCAN single point (32 atoms, 20 k-points): 21 s on 4 vCPUs (AMD EPYC).", "Our DFT code, HSE06 single point with band energies (32 atoms, 12 k-points, bands at 2 k-points): 4.9 min on 16 vCPUs (AMD EPYC).", "Our DFT code, r²SCAN single point with band energies (32 atoms, 48 k-points, bands at 4 k-points): 12 s on 16 vCPUs (AMD EPYC).", "Our DFT code, r²SCAN DFPT Γ-point phonons, permittivity and Born charges with their ground state (32 atoms, 20 k-points, further k-points of its own for the field's response): 1.9 min on 16 vCPUs (AMD EPYC).", "pydefect, finite-size charge corrections, 15 runs: 3 to 4 s each on 4 vCPUs, summing to 50 s.", "Our DFT code, r²SCAN relaxation of a supercell's atoms, to compare its spins (96 atoms, 1 k-point, 3 steps): 2.2 min on 4 vCPUs (Intel Xeon).", "Our DFT code, r²SCAN relaxation of a supercell's atoms, to compare its spins (96 atoms, 1 k-point, spin-polarised, 8 steps): 11 min on 16 vCPUs (Intel Xeon).", "Our DFT code, HSE06 single point of a supercell, to compare its spins, 2 runs (96 atoms, 1 k-point): 8.1 min and 9.8 min (spin-polarised) on 4 vCPUs (Intel Xeon).", "Its runs, timed or not, include those on the perfect crystal, and the semilocal search for the defect's structures."]}}